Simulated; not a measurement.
{"formula": "C12H14CdN4O6", "space_group": "P-1", "property": "relaxed structure and formation energy", "method": {"name": "r²SCAN+rVV10", "program": "dft", "known_error": "On molecular and organic crystals with hydrogen in our tests, none with a Hubbard U, it put 14 formation energies 0.1 eV per atom below their measured enthalpies, and made volumes 5% too small, on average. Its competing phases and elements may have used any of our builds. Put on one zero, their energies agreed within 0.13 meV per atom in nine of ten, but about one magnetic run in fifty ended in another state."}, "notes": ["The hull is built from a list of measured and predicted phases of these elements, in the same method. Most of those were relaxed by a learned potential and then loosely by DFT, which in a few left the potential's cell as it was.", "The formation energy leaves out zero-point energy, which matters with so much hydrogen.", "The cohesive energy is relative to free atoms, and not to free molecules.", "An organic compound can lie far above the hull and still keep, since its bonds change only over high barriers.", "The groups are judged by their atoms' distances, and leave out bonds to metals.", "A label such as C1 counts that element's sites, in the structure's order.", "The formation energy is relative to hcp Cd, graphite, O₂ molecules, N₂ molecules and H₂ molecules.", "Our list of phases has no other structure of this formula, so none was compared.", "In a crystal of molecules, the gap in r²SCAN+rVV10 was typically 35 to 45% narrower than by G₀W₀ in our tests."], "structure": {"cell": {"a": 7.248, "b": 7.395, "c": 13.534, "alpha": 84.59, "beta": 81.69, "gamma": 79.76}, "sites": [["Cd", "2i", 0.1106, 0.1561, 0.2435], ["C", "2i", 0.0876, 0.2686, 0.5751], ["C", "2i", 0.153, 0.7351, 0.559], ["C", "2i", 0.143, 0.8435, 0.1041], ["C", "2i", 0.1461, 0.1859, 0.4844], ["C", "2i", 0.2119, 0.6522, 0.4691], ["C", "2i", 0.2127, -0.0071, 0.0322], ["C", "2i", 0.2231, 0.2661, 0.6478], ["C", "2i", 0.2688, 0.2893, 0.0044], ["C", "2i", 0.285, 0.7418, 0.635], ["C", "2i", 0.2886, 0.9607, 0.9341], ["C", "2i", 0.351, 0.2559, 0.906], ["C", "2i", 0.43, 0.4024, 0.8388], ["O", "2i", 0.1016, 0.8755, 0.1952], ["O", "2i", 0.1454, 0.456, 0.2301], ["O", "2i", 0.1334, 0.696, 0.0683], ["O", "2i", 0.2112, 0.7899, 0.7212], ["O", "2i", 0.4044, 0.0613, 0.29], ["O", "2i", 0.4584, 0.703, 0.6071], ["N", "2i", 0.028, 0.188, 0.4181], ["N", "2i", 0.0914, 0.6471, 0.4039], ["N", "2i", 0.2051, 0.1583, 0.0666], ["N", "2i", 0.3609, 0.0897, 0.8725], ["H", "2i", 0.1247, 0.5468, 0.1727], ["H", "2i", 0.1384, 0.527, 0.2892], ["H", "2i", 0.2126, 0.1491, 0.7029], ["H", "2i", 0.1885, 0.3899, 0.6889], ["H", "2i", 0.2563, 0.4246, 0.0317], ["H", "2i", 0.2919, 0.1227, 0.4647], ["H", "2i", 0.3166, 0.51, 0.8159], ["H", "2i", 0.2936, 0.8281, 0.9048], ["H", "2i", 0.3561, 0.5823, 0.4511], ["H", "2i", 0.368, 0.2515, 0.6101], ["H", "2i", 0.4579, 0.1592, 0.315], ["H", "2i", 0.519, 0.4696, 0.8771], ["H", "2i", 0.5145, 0.3459, 0.772], ["H", "2i", 0.4991, 0.0037, 0.2372]], "relaxed_in": "r²SCAN+rVV10", "before_relaxation": {"source": "a measured one from the Crystallography Open Database", "space_group": "P-1", "cell": {"a": 7.29, "b": 7.532, "c": 14.09, "alpha": 87.31, "beta": 81.36, "gamma": 80.78}, "sites": [["Cd", "2i", 0.1113, 0.1771, 0.2398], ["C", "2i", 0.1001, 0.2502, 0.5637], ["C", "2i", 0.1421, 0.7297, 0.5636], ["C", "2i", 0.1543, 0.854, 0.1091], ["C", "2i", 0.1558, 0.1841, 0.4727], ["C", "2i", 0.1971, 0.6618, 0.4738], ["C", "2i", 0.2138, 0.0011, 0.0376], ["C", "2i", 0.234, 0.2352, 0.6345], ["C", "2i", 0.253, 0.2945, 0.0084], ["C", "2i", 0.2759, 0.7283, 0.6363], ["C", "2i", 0.2863, 0.9661, 0.9434], ["C", "2i", 0.3288, 0.2586, 0.9138], ["C", "2i", 0.3947, 0.4043, 0.847], ["O", "2i", 0.1127, 0.8946, 0.1951], ["O", "2i", 0.136, 0.4759, 0.2328], ["O", "2i", 0.1558, 0.7045, 0.0758], ["O", "2i", 0.2056, 0.7684, 0.7207], ["O", "2i", 0.4122, 0.1009, 0.2706], ["O", "2i", 0.446, 0.6877, 0.607], ["N", "2i", 0.037, 0.1945, 0.4084], ["N", "2i", 0.0774, 0.6679, 0.4091], ["N", "2i", 0.1959, 0.1675, 0.0708], ["N", "2i", 0.3477, 0.0928, 0.8815], ["H", "2i", 0.107, 0.524, 0.19], ["H", "2i", 0.125, 0.519, 0.281], ["H", "2i", 0.2127, 0.1375, 0.6789], ["H", "2i", 0.2154, 0.3453, 0.6688], ["H", "2i", 0.2412, 0.4115, 0.0295], ["H", "2i", 0.2798, 0.1306, 0.4555], ["H", "2i", 0.2898, 0.4714, 0.8207], ["H", "2i", 0.2933, 0.8503, 0.9215], ["H", "2i", 0.3215, 0.6094, 0.4567], ["H", "2i", 0.3603, 0.2131, 0.6015], ["H", "2i", 0.443, 0.205, 0.293], ["H", "2i", 0.4502, 0.4833, 0.8817], ["H", "2i", 0.4862, 0.3512, 0.7958], ["H", "2i", 0.495, 0.06, 0.226]]}}, "values": {"formation_energy_eV_per_atom": -0.42, "energy_above_hull_meV_per_atom": 175, "cohesive_energy_eV_per_atom": 4.82, "band_gap_eV": 2.93, "gap_is_direct": false, "least_direct_gap_eV": 2.95, "density_g_per_cm3": 1.99, "volume_Å3_per_atom": 9.52, "magnetic_order": "none", "covalent_groups_of_non_metals_per_formula_unit": {"C6H5N2O2": 2, "H2O": 2}, "dimensions_of_bonding": 0, "is_polar": false, "nearest_neighbours_Å": {"O–H": 0.99, "C–H": 1.08, "C–O": 1.25, "C–N": 1.32, "Cd–O": 2.25}, "neighbours": {"Cd": "4 O (1 at 2.25, 1 at 2.26 and 2 at 2.28 Å) and 2 N at 2.38 and 2.39 Å", "C1, C2, C6 and C11": "1 N at 1.34 Å and 2 C at 1.39 to 1.51 Å", "C3 and C9": "2 O at 1.25 to 1.27 Å (125° apart) and 1 C at 1.51 Å", "C4, C5, C8 and C10": "1 H at 1.08 to 1.09 Å, 1 N at 1.32 to 1.34 Å and 1 C at 1.39 to 1.40 Å (N–C–C 122°)", "C7 and C12": "3 H at 1.09 Å and 1 C at 1.48 to 1.49 Å", "O1 and O4": "1 C at 1.26 to 1.27 Å and 1 Cd at 2.25 to 2.28 Å (C–O–Cd 119 to 120°)", "O2 and O5": "2 H at 0.99 Å (107 to 108° apart) and 1 Cd at 2.26 to 2.28 Å", "O3 and O6": "1 C at 1.25 Å", "N1 and N3": "2 C at 1.32 to 1.34 Å (118 to 119° apart) and 1 Cd at 2.38 to 2.39 Å", "N2 and N4": "2 C at 1.33 to 1.34 Å (118° apart)", "H1": "1 O at 0.99 Å, facing 1 O at 1.71 Å (O–H···O 169°)", "H2 and H14": "1 O at 0.99 Å, facing 1 N at 1.79 to 1.82 Å (O–H···N 170 to 171°)", "H3, H4, H5, H6, H7, H8, H9, H10, H12 and H13": "1 C at 1.08 to 1.09 Å", "H11": "1 O at 0.99 Å, facing 1 O at 1.77 Å (O–H···O 163°)"}, "lowest_mixture_of_other_formulas": [{"formula": "NH4CH2O2N", "space_group": "Ibam", "share_of_atoms": 0.595, "formation_energy_eV_per_atom": -0.731, "structure_is_from": "the Materials Project"}, {"formula": "C", "share_of_atoms": 0.27}, {"formula": "Cd(OH)2", "space_group": "Cm", "share_of_atoms": 0.135, "formation_energy_eV_per_atom": -1.19, "structure_is_from": "the Materials Project"}], "energy_above_that_mixture_meV_per_atom": 175}, "measured": ["The calculation began from the structure of COD 2231817 (Albanez et al., Acta Crystallographica E, 2011, doi:10.1107/S1600536811035045)."], "notes_on_the_results": {"notes": ["DFT reaches this structure both by itself and after a learned potential has taken the relaxation's first steps. No distortion of lower symmetry was looked for, except any that an order of spins or orbitals brings, so the crystal may be unstable against one.", "Its volume ends 7% smaller than in the measured structure from which it began. The calculation leaves out thermal and zero-point expansion.", "The strongest bonds, judged by their lengths, form separate CdC₁₂O₆N₄H₁₄ groups, and the shortest contact between those is O–H at 1.71 Å. Between atoms other than H it is O–O at 2.69 Å.", "No moments survive from a start with parallel spins.", "The band gap is indirect, from the zone-boundary point k = (0, 0, 0.5) to the zone-boundary point k = (0, 0.5, 0). The least direct gap lies at Γ. Here k is in the reciprocal axes of the conventional cell."]}, "run_times": {"relaxation_and_ground_state": ["The learned potential PET-MAD, first guess at the structure, which DFT may not use (74 atoms): 77 s on 4 vCPUs (AMD EPYC).", "r²SCAN+rVV10 single point, 2 runs (74 atoms, 18 k-points, spin-polarised): 15 to 35 s each on 16 vCPUs.", "r²SCAN+rVV10 relaxation, 4 runs (74 atoms): from 20 s (12 k-points, 7 steps) to 85 s (18 k-points, 15 steps) on 16 vCPUs (Intel Xeon), summing to 2.9 min.", "r²SCAN+rVV10 single point with band energies, 2 runs (74 atoms, 18 k-points): 17 s (bands at 32 k-points) and 58 s (bands at 73 k-points) on 16 vCPUs (Intel Xeon).", "Together these used 84 vCPU-minutes."]}}